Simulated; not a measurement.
{"formula": "AgAuTeSe3", "space_group": "P2_1/m", "property": "relaxed structure and formation energy", "method": {"name": "r²SCAN+rVV10", "program": "dft", "known_error": "On compounds with a large volume per atom in our tests, it missed measured formation enthalpies by 0.06 eV per atom and volumes by 1.7% on average. Its competing phases and elements may have used one too. Put on one zero, their energies agreed within 0.13 meV per atom in nine of ten, but about one magnetic run in fifty ended in another state."}, "notes": ["A learned potential took the relaxation's first steps, and DFT finished it. No distortion of lower symmetry was looked for, except any that an order of spins or orbitals brings, so the crystal may be unstable against one.", "The values with spin–orbit coupling rest on a further run, with no atom moved. All the others leave it out.", "The hull is built from a list of measured and predicted phases of these elements, in the same method. Most of those were relaxed by a learned potential and then loosely by DFT, which in a few left the potential's cell as it was.", "In our tests the cohesive energies of 22 transition metals missed by 0.4 eV per atom on average, and a compound carries its elements' errors in proportion.", "A label such as Se1 counts that element's sites, in the structure's order.", "The formation energy is relative to fcc Ag, fcc Au, trigonal Te and trigonal Se.", "Our list of phases has no other structure of this formula, so none was compared.", "r²SCAN+rVV10 puts Cu's and Ag's filled d levels too high, so such a compound's gap is typically 0.6 to 1.1 eV too narrow, and can close."], "caution": "Some of these results are doubtful; see the notes after them.", "structure": {"cell": {"a": 4.437, "b": 7.856, "c": 8.646, "beta": 96.69}, "sites": [["Ag", "2e", 0.4893, 0.25, 0.6482], ["Au", "2a", 0, 0, 0], ["Te", "2e", 0.3828, 0.25, 0.9502], ["Se", "2e", 0.3977, 0.25, 0.35], ["Se", "4f", 0.0628, 0.0102, 0.2923]], "relaxed_in": "r²SCAN+rVV10", "before_relaxation": {"source": "a calculated one, made by putting other elements into a structure from the Materials Project or the Crystallography Open Database and relaxing it with the learned potential PET-OMat", "space_group": "P2_1/m", "cell": {"a": 4.63, "b": 7.949, "c": 8.783, "beta": 98.49}, "sites": [["Ag", "2e", 0.4798, 0.25, 0.6561], ["Au", "2a", 0, 0, 0], ["Te", "2e", 0.3698, 0.25, 0.9529], ["Se", "2e", 0.4057, 0.25, 0.3553], ["Se", "4f", 0.0819, 0.0094, 0.2901]]}}, "values": {"formation_energy_eV_per_atom": -0.065, "energy_above_hull_meV_per_atom": 36, "cohesive_energy_eV_per_atom": 3.0, "band_gap_eV": 0.0, "states_at_fermi_level_per_eV_per_atom": 0.02, "unenhanced_sommerfeld_coefficient_mJ_per_K2_per_mol_of_atoms": 0.05, "density_g_per_cm3": 7.43, "volume_Å3_per_atom": 24.94, "magnetic_order": "none", "formation_energy_with_spin_orbit_eV_per_atom": -0.065, "band_gap_with_spin_orbit_eV": 0.0, "states_at_fermi_level_with_spin_orbit_per_eV_per_atom": 0.02, "dimensions_of_bonding": 3, "is_polar": false, "nearest_neighbours_Å": {"Se–Se": 2.42, "Au–Se": 2.51, "Ag–Se": 2.56, "Au–Te": 2.66}, "neighbours": {"Ag": "5 Se (1 at 2.56, 2 at 2.86 and 2 at 3.28 Å) and 1 Te at 2.71 Å [AgSe₅Te octahedron, uneven bonds, angles 68 to 102°; 4 more Se at 3.90 to 3.96 Å]", "Au": "2 Se at 2.51 Å and 4 Te (2 at 2.66 and 2 at 3.36 Å) [AuSe₂Te₂ square, angles 82 to 98°]", "Te": "4 Au (2 at 2.66 and 2 at 3.36 Å) and 1 Ag at 2.71 Å", "Se1": "2 Se at 2.42 Å and 1 Ag at 2.56 Å", "Se2": "1 Se at 2.42 Å, 1 Au at 2.51 Å (Se–Se–Au 103°) and 2 Ag at 2.86 and 3.28 Å"}, "shortest_distances_of_other_pairs_Å": {"Au–Au": 3.93}, "lowest_mixture_of_other_formulas": [{"formula": "AgAuSe4", "space_group": "P2_1/m", "share_of_atoms": 0.5, "formation_energy_eV_per_atom": -0.093, "structure_is_by_analogy": true}, {"formula": "Au3Te6Se4", "space_group": "P-1", "share_of_atoms": 0.361, "formation_energy_eV_per_atom": -0.105, "structure_is_from": "OQMD"}, {"formula": "Ag2Se", "space_group": "P2_12_12_1", "share_of_atoms": 0.111, "formation_energy_eV_per_atom": -0.125, "structure_is_from": "the Materials Project"}, {"formula": "AgSe2", "space_group": "Pa-3", "share_of_atoms": 0.028, "formation_energy_eV_per_atom": -0.088, "structure_is_by_analogy": true}], "energy_above_that_mixture_meV_per_atom": 36}, "notes_on_the_results": {"notes": ["The states at the Fermi level are averaged over about 0.1 eV. Its bands overlap so little that this average may be what gives it most of them, so they and the Sommerfeld coefficient are only rough.", "Through its 1 Te and 5 Se, Ag shares edges with 2 Ag and 4 Au. Through its 4 Te and 2 Se, Au shares edges with 4 Ag and 4 Au, and corners with 4 Au (Au–Te–Au 159°).", "No lower state came from starting with parallel spins.", "It has no gap, as the valence and conduction bands overlap, by at least 0.09 eV.", "With spin–orbit coupling it has no gap, as the valence and conduction bands overlap by at least 0.05 eV. Without it there is none, as they overlap by at least 0.09 eV. The two overlaps come from different k-points, so a change in them needn't all be the coupling's."]}, "run_times": {"relaxation_and_ground_state": ["The learned potential PET-MAD, first guess at the structure, which DFT may not use (12 atoms): 15 s on 4 vCPUs (Intel Xeon).", "r²SCAN+rVV10 single point (12 atoms, 45 k-points, spin-polarised): 24 s on 4 vCPUs (AMD EPYC).", "r²SCAN+rVV10 single point, 4 runs (12 atoms): from 10 s (108 k-points, light settings) to 21 s (300 k-points) on 16 vCPUs (AMD EPYC), summing to 60 s.", "r²SCAN+rVV10 relaxation, 2 runs (12 atoms): 19 s (60 k-points, 9 steps) and 26 s (144 k-points, 6 steps) on 16 vCPUs (AMD EPYC).", "r²SCAN+rVV10 single point with band energies, 2 runs (12 atoms, 160 k-points): 13 s (bands at 10 k-points) and 26 s (bands at 248 k-points) on 16 vCPUs (AMD EPYC).", "r²SCAN+rVV10 single point with density of states (12 atoms, 64 k-points, 512-point k-mesh for the density of states): 16 s on 16 vCPUs (AMD EPYC).", "r²SCAN+rVV10+SOC single point with density of states (12 atoms, 64 k-points, 512-point k-mesh for the density of states): 75 s on 16 vCPUs (AMD EPYC).", "r²SCAN+rVV10+SOC single point with band energies (12 atoms, 64 k-points, bands at 13 k-points): 34 s on 16 vCPUs (AMD EPYC).", "Together these used 74 vCPU-minutes."]}}